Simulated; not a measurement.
{"material": "amorphous Ni₇₆Si₁₂W₁₂", "nominal_atomic_percent": {"Ni": 76.0, "Si": 12.0, "W": 12.0}, "how_its_cells_were_made": "The learned potential PET-MAD-S 1.6 cooled 6 melts of about 100 atoms (starting temperature 2100 to 2400 K) at 23 to 210 K/ps, with its pressure corrected to DFT's, to 45% of their starting temperature, and then to 300 K in a few ps. VASP, in r²SCAN at one k-point, with collinear spin from a ferromagnetic start, then relaxed each glass's atoms and volume at 0 K. So fast a quench leaves more disorder than a real glass has, and the composition may really crystallise or unmix.", "cell": "Number 1 of 6. One cell's values scatter about the glass's.", "atoms_in_the_cell": {"Ni": 76, "Si": 12, "W": 12}, "structure": {"method": "A learned potential's quench, relaxed in r²SCAN by VASP.", "cubic_cell_side_angstrom": 10.43, "positions_angstrom": {"Ni": [[5.32, 7.25, 6.22], [8.67, 2.52, 0.42], [7.81, 4.49, 1.44], [9.72, 9.54, 7.91], [8.8, 7.43, 4.6], [10.12, 7.49, 6.74], [1.22, 6.17, 1.83], [5.84, 2.97, 7.42], [6.87, 6.26, 10.31], [0.17, 5.85, 5.18], [10.33, 4.09, 1.21], [0.49, 5.98, 9.89], [10.24, 8.35, 10.18], [9.82, 1.44, 6.96], [6.57, 2.33, 1.71], [5.47, 9.51, 5.31], [2.46, 7.32, 10.27], [6.62, 10.08, 2.18], [4.72, 0.86, 1.32], [1.47, 3.45, 9.8], [3.29, 0.96, 7.53], [7.57, 0.5, 6.48], [0.15, 9.71, 1.82], [7.64, 8.37, 6.56], [3.68, 6.91, 1.83], [3.44, 4.66, 2.58], [0.82, 10.2, 4.05], [7.32, 2.75, 5.41], [8.75, 4.82, 9.58], [3.23, 0.27, 4.9], [3.49, 9.5, 9.02], [4.4, 3.21, 0.69], [2.31, 6.26, 4.0], [1.17, 8.14, 5.05], [3.67, 9.18, 0.96], [8.39, 5.88, 6.43], [6.13, 5.05, 5.48], [2.33, 5.34, 8.46], [1.26, 10.1, 6.49], [4.61, 5.27, 9.64], [4.27, 5.02, 7.1], [2.18, 8.52, 2.77], [8.8, 0.73, 2.03], [2.14, 2.93, 1.57], [8.82, 3.12, 3.08], [7.2, 6.07, 3.09], [9.36, 1.21, 4.66], [5.5, 5.25, 1.51], [8.23, 3.7, 7.44], [2.98, 1.27, 10.19], [7.8, 8.67, 0.17], [5.45, 10.06, 7.66], [9.9, 2.72, 8.9], [3.24, 2.55, 3.66], [7.79, 9.79, 4.35], [4.91, 6.49, 3.79], [9.93, 3.53, 5.64], [4.56, 9.22, 3.09], [3.71, 2.8, 6.07], [3.95, 7.19, 8.24], [3.41, 8.96, 6.72], [0.43, 1.82, 2.88], [5.16, 1.16, 3.68], [7.72, 1.65, 8.62], [1.63, 9.68, 0.06], [5.65, 9.63, 10.21], [0.6, 1.45, 0.56], [9.6, 5.54, 3.07], [6.05, 7.77, 1.72], [1.46, 2.88, 7.48], [9.31, 0.18, 10.02], [1.88, 4.41, 5.82], [2.45, 6.65, 6.42], [8.43, 8.44, 2.43], [6.26, 7.89, 8.57], [5.27, 1.42, 9.33]], "Si": [[9.59, 9.53, 5.64], [5.37, 1.24, 5.97], [7.21, 0.75, 0.25], [7.54, 9.77, 8.54], [2.66, 5.03, 0.43], [8.19, 4.68, 4.57], [7.35, 1.42, 3.63], [3.5, 8.13, 4.71], [0.08, 7.74, 3.09], [4.81, 7.46, 10.31], [6.58, 7.98, 4.06], [3.86, 4.8, 4.88]], "W": [[3.64, 3.17, 8.67], [1.09, 0.75, 8.68], [1.09, 4.09, 3.47], [0.03, 5.04, 7.64], [9.08, 6.56, 1.0], [1.49, 8.07, 8.22], [2.51, 0.54, 2.29], [6.54, 5.47, 7.92], [6.56, 3.62, 9.86], [1.36, 1.86, 5.25], [5.69, 3.75, 3.4], [8.72, 7.19, 8.69]]}}, "density": {"method": "The volume that VASP's r²SCAN gave after the learned potential's quench.", "known_error": "Against 31 measured amorphous metals it was 3% high on average, and its root-mean-square error in a change was 9%.", "g_per_cm3": 10.3}}